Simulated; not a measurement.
{"formula": "ZrNiSn", "space_group": "F-43m", "property": "relaxed structure and ground state", "method": {"name": "vdW-DF3-opt2", "program": "VASP 6.6.1", "in_general": "The crystal is relaxed with density functional theory in VASP, a plane-wave PAW code, using vdW-DF3-opt2, a nonlocal van der Waals functional, with spin. DFT starts from a learned potential's guess (PET-MAD or PET-OMat) where that lies near the starting structure, and from the starting structure too where the guess goes far. A few collinear magnetic orders are tried wherever a moment survives, and the relaxation keeps the starting symmetry unless such an order lowers it. All this is at 0 K, for perfectly ordered crystals, without zero-point energy, spin–orbit coupling or a Hubbard U. VASP gives the energies, forces and stresses, and our own optimiser moves the atoms and the cell, with the stress corrected for the finite cutoff."}, "values": {"volume_Å3_per_atom": 18.96, "density_g_per_cm3": 7.84, "formation_energy_eV_per_atom": -0.725, "band_gap_eV": 0.5, "least_direct_gap_eV": 0.88, "magnetic_order": "none"}, "structure": {"cell": {"a": 6.105}, "sites": [["Zr", "4a", 0, 0, 0], ["Ni", "4c", 0.25, 0.25, 0.25], ["Sn", "4b", 0.5, 0.5, 0.5]], "relaxed_in": "vdW-DF3-opt2", "starting_structure": "a calculated one from the Materials Project", "before_relaxation": {"space_group": "F-43m", "cell": {"a": 6.115}, "sites": [["Zr", "4a", 0, 0, 0], ["Ni", "4c", 0.25, 0.25, 0.25], ["Sn", "4b", 0.5, 0.5, 0.5]]}}, "notes_on_the_results": {"notes": ["Relaxed ZrNiSn: space group F-43m, 3 atoms in the primitive cell, 18.96 Å³ per atom, 7.84 g/cm³", "Neighbours: Zr has 4 Ni at 2.64 Å and 6 Sn at 3.05 Å. Ni has 4 Zr at 2.64 Å and 4 Sn at 2.64 Å. Sn has 4 Ni at 2.64 Å and 6 Zr at 3.05 Å.", "Formation energy: −0.725 eV per atom, from hcp Zr (space group P6_3/mmc), ferromagnetic fcc Ni (space group Fm-3m) and white Sn (space group I4_1/amd; vdW-DF3-opt2 puts this form 13 meV per atom lower than grey Sn).", "Magnetism: no moments survive from a start with parallel spins.", "Band gap (vdW-DF3-opt2): 0.50 eV, indirect, from Γ to X. The least direct gap is 0.88 eV, at X."]}, "run_times": {"this_calculation": ["VASP, vdW-DF3-opt2 single point, 3 runs (3 atoms): from 21 s (7×7×7 k-mesh) to 35 s (8×8×8 k-mesh) on 16 vCPUs (AMD EPYC), summing to 83 s.", "The learned potential PET-OMat, finite-difference Hessian to precondition DFT's relaxation (3 atoms): 8 s on 4 vCPUs (Intel Xeon).", "VASP, vdW-DF3-opt2 relaxation (3 atoms, 6×6×6 k-mesh, 3 steps): 57 s on 16 vCPUs (AMD EPYC).", "VASP, vdW-DF3-opt2 single point with band energies (3 atoms, 7×7×7 k-mesh, bands at 90 k-points): 34 s on 16 vCPUs (AMD EPYC).", "Together these used 47 vCPU-minutes."]}}